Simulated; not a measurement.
{"material": "amorphous SiO₂/largely crystalline HfO₂ with an oxide layer of 75% V and 25% Sn", "family": "dipole layers between amorphous silica and largely crystalline hafnia", "design": {"dopant": "Sn", "codopant": "V", "share": 75}, "added_cations_1e14_per_cm2": {"Sn": 1.81, "V": 5.44}, "method": "Learned potentials made this structure. NEP89 quenched the two films, and PET-MAD relaxed them, and then, with every mass set to 25 u, melted the middle of the stack at 5000 K, held it at 3200 K for 4.5 ps, cooled it to 1400 K in 9 ps and then to 100 K, and relaxed it. r²SCAN at 500 eV (PAW, Γ point, dipole correction) then relaxed it for up to 12 steps, towards 0.12 eV/Å. Atoms tagged 0 stayed where the potentials put them, and those tagged 2 moved as one body. The undoped stacks' and crystalline oxides' values were calculated beforehand in the DFT code, with the same PAW files. A threshold shift is the vacuum step of a blank, which is the same stack with a layer of HfO₂, less this stack's.", "check_against_measurements": "This method missed its check: for six elements, differences between mean shifts were 0.32 V off, where 0.25 was allowed and predicting no change gives 0.44. That supports a large change's direction, and not its size. The other quantities are unchecked. No measured shift was compared for Sn. No measured shift was compared for V.", "limits": "There is no silicon channel, gate metal or fixed charge, and the layer was put at the interface by hand. The potentials have no explicit long-range electrostatics. PET-MAD's energies favour large dipoles more than r²SCAN's do, so it probably exaggerates differences between layers. The slab's free faces can set its gap. The melt's height is fixed by an assumed volume for each oxide, which the added thickness mostly repeats.", "note": "This is one small glass. Its step scatters from glass to glass by 0.6 to 1.2 V, depending on the layer, so only the mean of many is a prediction. A state's shares are as the DFT code divides it among the atoms, and another division would give other shares.", "zero_of_the_shifts": "The blank only adds HfO₂ to HfO₂, which should shift nothing, yet its vacuum step lies 0.26 ± 0.05 V from that of the stack with no layer, for an unknown cause. So the zero of these shifts is unsure by about that much, and those from the blank were mostly more negative than the measured ones. This layer's mean shift is negative from the blank and positive from the stack with no layer, so the calculation doesn't show which way it moves a threshold.", "threshold_shift_of_all_cells_V": {"mean": -0.144, "standard_error": 0.078, "cells": 119, "mean_from_the_stack_with_no_layer": 0.134}, "r2SCAN": {"vacuum_step_hafnia_less_silica_eV": -1.447, "slab_gap_eV": 1.934, "highest_filled_state_shares": {"Si": 0.0, "O": 0.95, "Hf": 0.04, "V": 0.01, "Sn": 0.01}, "lowest_empty_state_shares": {"Si": 0.0, "O": 0.24, "Hf": 0.01, "V": 0.75, "Sn": 0.0}, "threshold_shift_V": 0.054, "largest_force_left_eV_per_angstrom": 0.085, "dopants": {"Sn": {"effective_coordination_number": 4.86, "oxygen_bond_angstrom": 2.03, "share_of_its_oxygens_on_Si": 0.0, "share_of_its_oxygens_on_Hf": 0.7}, "V": {"effective_coordination_number": 3.97, "oxygen_bond_angstrom": 1.745, "share_of_its_oxygens_on_Si": 0.0, "share_of_its_oxygens_on_Hf": 0.61}}, "Si_O_Si_bridges": 48, "oxygens_on_one_Si": 0, "O_O_bonds": 0}, "structure_from_the_learned_potentials": {"cell_angstrom": [10.5, 10.5, 30.0], "elements": "Si O O O O O O O O O Si Si O Si O O O O O Si O O Si Si Si O O Si O O O O O Si Si Si Si O O O Si O Si O O Si O Si O O O O O O O Si Si O O Si O Si Si O O Si O O O O O Si Hf Hf O Hf Hf O O O Hf O Hf O O O O O O O O O O O Hf Hf O O O O O O O O O O O Hf O O O Hf O Hf Hf O Hf O O Hf O Hf Hf O O Hf O O Hf O O Hf Hf O Hf O O O Hf O Hf O O Hf O V O O O O V V O O Sn O O V O Sn O V O O O O O V O O O", "tags": "010010000000111110100001100110100011110101010110101010110010011000011110111212122212222222211122112221121221121212111212122211122111212111121221111111111111111111111111111", "positions_angstrom": [[1.001, 0.464, 6.331], [0.796, 9.274, 10.071], [0.733, 9.462, 5.704], [10.414, 1.648, 5.989], [2.743, 8.976, 11.963], [9.079, 9.995, 8.668], [3.467, 5.588, 7.543], [7.79, 6.24, 5.343], [2.524, 7.428, 5.718], [0.857, 7.606, 7.656], [3.625, 1.691, 6.794], [9.263, 5.832, 5.925], [9.143, 1.881, 12.343], [4.209, 9.549, 11.712], [0.223, 2.824, 16.552], [7.6, 4.077, 12.243], [7.337, 6.646, 11.689], [1.061, 4.887, 7.892], [0.606, 0.016, 12.331], [0.24, 6.236, 8.285], [2.949, 3.075, 7.281], [9.174, 3.035, 8.022], [0.988, 7.881, 6.053], [8.172, 5.298, 11.373], [2.358, 3.736, 11.337], [4.939, 6.402, 5.394], [7.831, 2.153, 5.965], [0.092, 1.454, 11.712], [0.343, 6.396, 9.865], [4.55, 7.909, 7.475], [4.866, 1.82, 10.238], [6.599, 3.22, 8.022], [0.977, 0.293, 7.936], [2.572, 4.368, 8.155], [7.731, 2.522, 11.843], [0.056, 10.418, 9.192], [0.54, 6.196, 11.461], [7.424, 9.019, 10.523], [10.41, 6.859, 5.333], [5.373, 8.48, 12.118], [3.802, 6.824, 6.51], [7.752, 2.338, 10.224], [9.294, 2.764, 6.399], [8.084, 4.828, 9.786], [5.089, 1.95, 6.127], [6.443, 7.826, 11.068], [2.686, 3.948, 9.736], [7.906, 3.385, 8.999], [1.209, 2.645, 11.757], [3.947, 0.714, 8.028], [6.319, 1.95, 12.412], [9.305, 6.053, 7.55], [10.387, 1.217, 10.124], [6.349, 5.993, 7.505], [1.807, 5.214, 11.811], [4.789, 1.936, 11.856], [7.565, 9.588, 8.998], [6.233, 4.165, 5.568], [0.61, 7.676, 12.132], [6.339, 5.727, 5.898], [6.504, 0.295, 8.773], [4.969, 0.548, 9.246], [1.16, 9.131, 11.652], [2.498, 0.951, 5.883], [7.126, 8.416, 7.979], [6.422, 2.822, 6.435], [9.533, 4.225, 5.673], [9.679, 5.478, 11.915], [5.656, 7.184, 9.794], [3.738, 3.174, 12.078], [4.437, 9.799, 10.127], [5.906, 7.376, 8.21], [1.739, 2.76, 20.51], [8.871, 2.622, 20.519], [3.621, 8.922, 15.879], [8.786, 6.997, 24.238], [6.887, 5.425, 19.492], [1.782, 8.251, 22.654], [5.021, 6.395, 19.525], [1.786, 0.276, 22.849], [3.535, 9.663, 23.138], [5.285, 8.251, 22.656], [4.199, 0.512, 15.49], [0.038, 5.847, 24.662], [3.535, 3.04, 24.609], [8.785, 5.524, 22.852], [0.035, 8.287, 24.611], [5.284, 3.0, 22.653], [7.031, 3.039, 24.608], [7.035, 8.289, 24.614], [3.536, 0.6, 24.662], [8.44, 5.248, 15.312], [3.513, 9.086, 20.979], [5.264, 0.326, 19.924], [3.536, 4.412, 23.138], [0.035, 9.662, 23.14], [3.378, 1.5, 20.835], [0.104, 0.475, 17.555], [0.036, 3.038, 24.607], [7.034, 0.6, 24.667], [1.786, 3.002, 22.653], [7.152, 9.463, 20.967], [0.029, 4.076, 20.994], [3.536, 5.849, 24.665], [6.941, 7.012, 20.83], [8.784, 8.251, 22.656], [5.287, 0.275, 22.848], [1.603, 8.13, 20.612], [4.209, 8.757, 18.572], [5.284, 5.526, 22.849], [2.026, 1.606, 18.798], [7.035, 9.662, 23.142], [0.113, 1.508, 20.478], [1.787, 6.996, 24.236], [5.162, 2.486, 20.69], [5.927, 7.483, 16.871], [2.168, 2.438, 16.996], [8.784, 0.275, 22.853], [2.511, 1.482, 15.312], [5.286, 1.747, 24.236], [3.906, 0.841, 17.407], [8.785, 1.747, 24.238], [5.285, 6.997, 24.238], [7.034, 5.85, 24.662], [1.58, 9.542, 19.156], [5.451, 8.358, 20.381], [3.398, 6.433, 17.224], [0.036, 0.599, 24.663], [1.786, 1.748, 24.236], [2.064, 6.469, 19.584], [10.449, 9.424, 21.051], [3.504, 5.112, 18.899], [7.034, 4.412, 23.138], [7.124, 4.2, 21.024], [0.036, 4.412, 23.137], [6.742, 4.925, 17.244], [6.51, 1.514, 18.026], [8.21, 2.563, 16.306], [8.741, 7.997, 20.535], [1.788, 5.526, 22.846], [0.1, 5.469, 19.372], [3.531, 8.29, 24.608], [8.784, 3.001, 22.654], [3.338, 0.11, 19.227], [10.456, 6.911, 20.846], [9.451, 1.267, 16.24], [8.641, 6.393, 19.183], [6.023, 5.958, 14.59], [5.356, 2.116, 15.431], [7.94, 7.853, 15.603], [7.17, 9.106, 16.503], [6.947, 0.416, 19.199], [7.034, 1.711, 20.723], [9.894, 0.948, 14.778], [9.264, 4.218, 16.838], [1.678, 4.046, 18.91], [6.04, 9.84, 15.556], [4.224, 7.871, 17.055], [0.005, 5.602, 17.41], [5.707, 3.158, 17.029], [8.904, 3.84, 18.893], [10.372, 10.384, 19.138], [3.535, 4.104, 20.887], [8.368, 10.317, 16.562], [9.478, 9.001, 18.828], [6.84, 9.28, 18.471], [3.695, 3.767, 17.19], [7.066, 6.199, 15.742], [8.694, 0.831, 19.307], [4.265, 0.497, 12.531], [5.369, 3.724, 19.061]]}, "structure_after_r2SCAN": {"cell_angstrom": [10.5, 10.5, 30.0], "elements": "Si O O O O O O O O O Si Si O Si O O O O O Si O O Si Si Si O O Si O O O O O Si Si Si Si O O O Si O Si O O Si O Si O O O O O O O Si Si O O Si O Si Si O O Si O O O O O Si Hf Hf O Hf Hf O O O Hf O Hf O O O O O O O O O O O Hf Hf O O O O O O O O O O O Hf O O O Hf O Hf Hf O Hf O O Hf O Hf Hf O O Hf O O Hf O O Hf Hf O Hf O O O Hf O Hf O O Hf O V O O O O V V O O Sn O O V O Sn O V O O O O O V O O O", "tags": "010010000000111110100001100110100011110101010110101010110010011000011110111212122212222222211122112221121221121212111212122211122111212111121221111111111111111111111111111", "positions_angstrom": [[1.001, 0.464, 6.331], [0.794, 9.268, 10.059], [0.733, 9.462, 5.704], [10.414, 1.648, 5.989], [2.729, 8.96, 11.945], [9.079, 9.995, 8.668], [3.467, 5.588, 7.543], [7.79, 6.24, 5.343], [2.524, 7.428, 5.718], [0.857, 7.606, 7.656], [3.625, 1.691, 6.794], [9.263, 5.832, 5.925], [9.181, 1.956, 12.298], [4.197, 9.521, 11.679], [-0.356, 2.688, 16.048], [7.542, 4.064, 12.207], [7.347, 6.648, 11.69], [1.061, 4.887, 7.892], [0.614, 0.02, 12.306], [0.24, 6.236, 8.285], [2.949, 3.075, 7.281], [9.174, 3.035, 8.022], [0.988, 7.881, 6.053], [8.156, 5.286, 11.37], [2.379, 3.747, 11.326], [4.939, 6.402, 5.394], [7.831, 2.153, 5.965], [0.115, 1.468, 11.689], [0.311, 6.396, 9.867], [4.55, 7.909, 7.475], [4.849, 1.798, 10.257], [6.599, 3.22, 8.022], [0.977, 0.293, 7.936], [2.572, 4.368, 8.155], [7.728, 2.511, 11.82], [0.054, 10.416, 9.186], [0.519, 6.184, 11.459], [7.425, 9.02, 10.522], [10.41, 6.859, 5.333], [5.37, 8.481, 12.108], [3.802, 6.824, 6.51], [7.748, 2.324, 10.206], [9.294, 2.764, 6.399], [8.084, 4.826, 9.783], [5.089, 1.95, 6.127], [6.45, 7.824, 11.067], [2.714, 3.962, 9.732], [7.906, 3.385, 8.999], [1.247, 2.639, 11.719], [3.947, 0.714, 8.028], [6.333, 1.886, 12.39], [9.305, 6.053, 7.55], [10.395, 1.218, 10.109], [6.349, 5.993, 7.505], [1.798, 5.214, 11.798], [4.792, 1.937, 11.873], [7.565, 9.588, 8.998], [6.233, 4.165, 5.568], [0.581, 7.67, 12.124], [6.339, 5.727, 5.898], [6.504, 0.295, 8.773], [4.969, 0.546, 9.244], [1.14, 9.119, 11.638], [2.498, 0.951, 5.883], [7.126, 8.416, 7.979], [6.422, 2.822, 6.435], [9.533, 4.225, 5.673], [9.667, 5.447, 11.919], [5.663, 7.182, 9.795], [3.754, 3.188, 12.075], [4.434, 9.786, 10.11], [5.906, 7.376, 8.21], [1.116, 2.675, 20.008], [8.229, 2.539, 20.023], [2.998, 8.867, 15.372], [8.158, 6.886, 23.739], [6.271, 5.319, 18.985], [1.154, 8.14, 22.155], [4.393, 6.303, 19.008], [1.157, 0.166, 22.349], [2.907, 9.552, 22.638], [4.656, 8.14, 22.157], [3.588, 0.444, 14.947], [-0.59, 5.736, 24.162], [2.906, 2.929, 24.11], [8.157, 5.414, 22.353], [-0.593, 8.176, 24.111], [4.655, 2.89, 22.153], [6.403, 2.928, 24.109], [6.406, 8.178, 24.114], [2.908, 0.489, 24.163], [7.833, 5.147, 14.862], [2.895, 8.99, 20.475], [4.622, 0.278, 19.41], [2.907, 4.301, 22.638], [-0.593, 9.551, 22.641], [2.727, 1.396, 20.363], [-0.478, 0.382, 17.129], [-0.593, 2.928, 24.108], [6.406, 0.489, 24.168], [1.157, 2.891, 22.153], [6.515, 9.369, 20.463], [-0.603, 3.985, 20.479], [2.908, 5.738, 24.166], [6.306, 6.906, 20.319], [8.156, 8.14, 22.157], [4.659, 0.165, 22.349], [0.998, 8.032, 20.11], [3.57, 8.682, 18.063], [4.656, 5.415, 22.35], [1.409, 1.533, 18.315], [6.406, 9.551, 22.643], [-0.515, 1.414, 19.995], [1.158, 6.886, 23.737], [4.513, 2.37, 20.2], [5.265, 7.374, 16.369], [1.594, 2.346, 16.498], [8.156, 0.164, 22.354], [1.928, 1.446, 14.774], [4.657, 1.636, 23.737], [3.265, 0.789, 16.894], [8.157, 1.636, 23.738], [4.656, 6.886, 23.739], [6.405, 5.739, 24.163], [0.955, 9.455, 18.672], [4.824, 8.252, 19.866], [2.73, 6.366, 16.717], [-0.593, 0.489, 24.164], [1.158, 1.638, 23.736], [1.452, 6.375, 19.091], [9.83, 9.334, 20.548], [2.881, 5.031, 18.382], [6.405, 4.302, 22.638], [6.518, 4.099, 20.52], [-0.592, 4.302, 22.638], [6.076, 4.844, 16.738], [5.899, 1.397, 17.508], [7.634, 2.434, 15.782], [8.103, 7.887, 20.045], [1.16, 5.416, 22.347], [-0.511, 5.379, 18.862], [2.903, 8.179, 24.108], [8.156, 2.89, 22.155], [2.701, 0.033, 18.717], [9.838, 6.833, 20.322], [8.882, 1.101, 15.826], [8.02, 6.295, 18.694], [5.454, 5.902, 14.068], [4.763, 2.05, 14.929], [7.326, 7.758, 15.202], [6.531, 9.014, 16.08], [6.323, 0.331, 18.716], [6.398, 1.602, 20.224], [9.362, 0.6, 14.428], [8.685, 4.069, 16.327], [1.064, 3.962, 18.395], [5.427, 9.759, 15.119], [3.576, 7.796, 16.548], [-0.617, 5.485, 16.905], [5.096, 3.06, 16.544], [8.246, 3.73, 18.379], [9.735, 10.3, 18.721], [2.91, 3.999, 20.377], [7.72, 10.238, 16.184], [8.812, 8.937, 18.364], [6.152, 9.166, 18.014], [3.1, 3.698, 16.68], [6.46, 6.106, 15.262], [8.065, 0.767, 18.817], [4.196, 0.483, 12.511], [4.756, 3.608, 18.567]]}, "run_times": ["melt and quench of 2 cells with the learned potential PET-MAD, 64 runs (171 atoms): 2,137 to 6,844 s each on 4 vCPUs (AMD EPYC, Intel Xeon).", "r²SCAN relaxation, 128 runs (171 atoms): 112 to 1,856 s each on 16 vCPUs (AMD EPYC, Intel Xeon).", "HSE06 single point, 4 runs (171 atoms): 634 to 1,281 s each on 16 vCPUs (AMD EPYC, Intel Xeon)."]}